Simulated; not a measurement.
{"formula": "NiPtZnAl", "space_group": "P4mm", "property": "Bader charges", "method": {"name": "r²SCAN, with Bader's analysis of the density", "program": "our DFT code", "known_error": "In our tests on over 100 crystals, our DFT code's and VASP's mean charges of an element differed by 0.01 e in the median, and by about 0.3 e at most, in perchlorates, where our DFT code's match a calculation with all the electrons."}, "notes": ["A Bader charge is not an oxidation state: in a salt it's usually smaller, and in an alloy it also counts how the atoms share the space.", "Our own script averages the atoms' charges, and gives any maximum of the density on a bond between two like atoms of a non-metal or metalloid to those atoms.", "Electrons between the atoms, as in an electride, count as an atom's unless the density has a maximum there.", "The values leave out spin–orbit coupling."], "structure": {"cell": {"a": 2.858, "c": 6.347}, "sites": [["Ni", "1a", 0, 0, 0], ["Pt", "1a", 0, 0, 0.4813], ["Zn", "1b", 0.5, 0.5, 0.7653], ["Al", "1b", 0.5, 0.5, 0.221]], "relaxed_in": "r²SCAN", "starting_structure": "a calculated one from the Alexandria database"}, "values": {"mean_charges_e": {"Ni": -1.09, "Pt": -1.4, "Zn": 0.42, "Al": 2.07}, "mean_basin_volumes_Å3": {"Ni": 15.2, "Pt": 20.5, "Zn": 11.1, "Al": 5.0}}, "ground_state": {"method": "r²SCAN", "program": "our DFT code", "energy_above_hull_meV_per_atom": 35, "magnetic_order": "none"}, "run_times": {"this_property": ["Our DFT code, r²SCAN single point with Bader charges (4 atoms, 4,046 k-points): 48 s on 4 vCPUs (Intel Xeon)."]}}